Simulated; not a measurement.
{"formula": "Sb2O5", "space_group": "Cmmm", "property": "relaxed structure and formation energy", "method": {"name": "r²SCAN", "program": "our DFT code", "known_error": "On oxides and halides in our tests, it missed measured formation enthalpies by 0.07 eV per atom and volumes by 1% on average. Its competing phases and elements may have used any of our builds. Put on one zero, their energies agreed within 0.13 meV per atom in nine of ten, but about one magnetic run in fifty ended in another state."}, "notes": ["A learned potential took the relaxation's first steps, and DFT finished it. No distortion of lower symmetry was looked for, except any that an order of spins or orbitals brings, so the crystal may be unstable against one.", "The values with spin–orbit coupling rest on a further run, with no atom moved. All the others leave it out. In our tests on six compounds, our DFT code and VASP differed by 0.01 eV per atom on average in the coupling's effect on the formation energy.", "The hull is built from a list of measured and predicted phases of these elements, in the same method. Most of those were relaxed by a learned potential and then loosely by DFT, which in a few left the potential's cell as it was.", "A label such as O1 counts that element's sites, in the structure's order.", "The formation energy is relative to rhombohedral Sb and O₂ molecules."], "caution": "Some of these results are doubtful; see the notes after them.", "values": {"formation_energy_eV_per_atom": -1.325, "energy_above_hull_meV_per_atom": 90, "cohesive_energy_eV_per_atom": 4.08, "band_gap_eV": 0.26, "gap_is_direct": false, "least_direct_gap_eV": 1.06, "density_g_per_cm3": 5.67, "volume_Å3_per_atom": 13.53, "magnetic_order": "none", "formation_energy_with_spin_orbit_eV_per_atom": -1.313, "band_gap_with_spin_orbit_eV": 0.27, "least_direct_gap_with_spin_orbit_eV": 1.07, "dimensions_of_bonding": 3, "is_polar": false, "nearest_neighbours_Å": {"Sb–O": 1.89}, "neighbours": {"Sb": "6 O (3 at 1.89, 2 at 2.02 and 1 at 2.11 Å) [SbO₆ octahedron, uneven bonds, angles 75 to 105°]", "O1": "2 Sb at 1.89 Å (180° apart)", "O2": "3 Sb (2 at 2.02 and 1 at 2.11 Å)", "O3": "2 Sb at 1.89 Å (177° apart)"}, "shortest_distances_of_other_pairs_Å": {"Sb–Sb": 3.27}, "lowest_mixture_of_other_formulas": [{"formula": "SbO2", "space_group": "C2/c", "share_of_atoms": 0.857, "formation_energy_eV_per_atom": -1.499, "structure_is_from": "the Materials Project"}, {"formula": "O2", "space_group": "C2/m", "share_of_atoms": 0.143, "formation_energy_eV_per_atom": -0.028, "structure_is_from": "the Materials Project"}], "energy_above_that_mixture_meV_per_atom": -37}, "measured": ["Measured on Sb2O5 (phase not stated): band gap 3.0 eV (anodic passive film on the metal).", "Measured on Sb2O5 (cubic): cohesive energy 4.0952 eV per atom (0 K).", "Measured on Sb2O5 (C2/c): density 6.7 g/cm³.", "Measured on Sb2O5 (C2/c): formation enthalpy -971.9 kJ/mol, or -1.439 eV/atom (298 K, Barin thermochemical tables).", "Measured on Sb2O5 (C2/c): formation enthalpy -232 kcal/mol (298 K).", "Measured on Sb2O5 (C2/c): formation enthalpy -234 kcal/mol, or -1.45 eV/atom (298 K).", "Measured on Sb2O5 (C2/c): volume 11.37 Å³/atom (diffraction)."], "structure": {"cell": {"a": 3.906, "b": 12.808, "c": 3.787}, "sites": [["Sb", "4i", 0, 0.1479, 0], ["O", "2a", 0, 0, 0], ["O", "4i", 0, 0.3124, 0], ["O", "4j", 0, 0.1523, 0.5]], "relaxed_in": "r²SCAN", "before_relaxation": {"source": "a calculated one from the Materials Project", "space_group": "Pmmn", "origin_choice": 2, "cell": {"a": 3.969, "b": 12.972, "c": 3.84}, "sites": [["Sb", "4e", 0.25, 0.102, 0.0079], ["O", "2a", 0.25, 0.25, 0.0316], ["O", "4e", 0.25, 0.0964, 0.5085], ["O", "4e", 0.25, 0.5621, 0.9952]]}}, "notes_on_the_results": {"notes": ["With a gap as narrow as this crystal's, r²SCAN can put the wrong valley lowest, as it does in Ge.", "The crystal's relaxation began in space group Pmmn with 14 atoms in the primitive cell, and ended within 0.03 Å of the higher symmetry of space group Cmmm.", "Through its 6 O, Sb shares edges with 2 Sb, and corners with 5 Sb (Sb–O–Sb 151 to 180°).", "The crystal lies 90 meV per atom above another structure of this formula, a measured one (COD 9011205) in space group C2/c. That structure has a formation energy of −1.415 eV per atom and 11.5 Å³ per atom, and is listed with 14 atoms in its primitive cell. On its own mesh of k-points, that structure's gap is 1.4 eV in r²SCAN.", "No moments survive from a start with parallel spins.", "The band gap is indirect, from a point near k = (0.45, 0.17, 0.5) to Γ. The least direct gap lies at Γ. Here k is in the reciprocal axes of the conventional cell.", "In r²SCAN, a gap as narrow as this crystal's is often half the real one, or less."]}, "run_times": {"relaxation_and_ground_state": ["The learned potential PET-MAD, first guess at the structure, which DFT may not use (14 atoms): 21 s on 4 vCPUs (Intel Xeon).", "Our DFT code, r²SCAN single point, 8 runs: from 6 s (7 atoms, 120 k-points, spin-polarised) to 13 s (14 atoms, 80 k-points, spin-polarised, light settings) on 4 vCPUs (AMD EPYC), summing to 67 s.", "Our DFT code, r²SCAN relaxation, 2 runs (14 atoms): 7 s (96 k-points, 8 steps) and 7 s (196 k-points, 2 steps) on 16 vCPUs (AMD EPYC).", "Our DFT code, r²SCAN relaxation (7 atoms, 224 k-points, 2 steps): 8 s on 4 vCPUs (AMD EPYC).", "Our DFT code, r²SCAN single point with band energies, 2 runs (7 atoms, 224 k-points): 7 s (bands at 10 k-points) and 16 s (bands at 220 k-points) on 4 vCPUs (AMD EPYC).", "Our DFT code, r²SCAN+SOC single point with band energies (7 atoms, 128 k-points, bands at 12 k-points): 14 s on 4 vCPUs (AMD EPYC).", "Together these used 13 vCPU-minutes."]}}